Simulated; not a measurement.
{"property": "adsorption energy", "adsorbate": "HCl", "adsorbate_name": "hydrogen chloride", "adsorbate_formula": "HCl", "surface": "TiN(111), with a full layer of O in the places of the next N, and H on one O in three", "series": ["Adsorption of the hydrides of Si, P, S and Cl on TiN(111), with a full layer of O in the places of the next N, and H on one O in three, changing the element", "Adsorption of the hydrogen halides on TiN(111), with a full layer of O in the places of the next N, and H on one O in three, changing the halogen", "Adsorption of chlorinating gases on TiN(111), with a full layer of O in the places of the next N, and H on one O in three, changing the gas", "Adsorption of HCl on the metals, nitrides and oxides that meet in selective deposition, changing the surface", "Adsorption of HCl on TiN(111), changing how the surface is ended"], "definition": "The energy of the slab with one adsorbate, less those of the relaxed clean slab and the free adsorbate, so that a negative one means binding. It has no zero-point, thermal or spin–orbit term.", "method": "Plane-wave PAW DFT, with a dipole correction and Gaussian smearing of 0.2 eV, extrapolated to none. r²SCAN+rVV10 relaxed the slabs at a cutoff of 570 eV with a shifted 2×2 mesh, and their energies are single points with a shifted 3×3 mesh. rev-vdW-DF2 and vdW-DF2 each relaxed the lowest structure and its references again, with no search of its own (so a looser form may be lower in it) and with the slab scaled to its own lattice, at 510 eV (570 for vdW-DF2). The free adsorbate is in a box, at Γ with 0.01 eV of smearing. The DFT code's cutoffs are the middle of a smooth edge, and its single points have its search for lower electronic states. The slab's runs have no spin.", "slab": "The slab was cut from the bulk crystal, with 7 atomic layers, of which 4 are Ti. The lowest 3 are held at the bulk's places. A held layer of O covers its back. Its cell has 48 Ti, 36 N, 24 O and 4 H, and one adsorbate on one side, which is 1.08 per nm².", "search": "The learned potential PET-MAD with D3 and another learned potential proposed poses from 208 starts and 24 further moves. DFT took a few steps in 10 trials, and went on to relax 3. The search was for the whole molecule, and didn't look for its reactions, whose products may lie much lower. Starts were put in contact, so a barrier may lie between the gas and a structure here.", "known_errors": "This sort of face wasn't checked against measurements. On others r²SCAN+rVV10 mostly bound small adsorbates too strongly, with mean errors of 23% for atoms, radicals and CO on bare metals, 31% for other molecules there and 41% on bare conducting compounds. Against the RPA on its own structures, on Cu, Ru, Mo and TiN, r²SCAN+rVV10 bound molecules more strongly by 0.42 eV on average (44%, in 38 cases), and atoms and radicals by 0.45 eV (12%, in 17). rev-vdW-DF2 did so by 21% and 13%. In 70 random cases, two searches that were at least as thorough as this one differed by over 0.05 eV in five (by up to 1.2 eV, or about 50%), and in a sixth only one of them found a minimum with the molecule whole. So a lower structure is missed in a few per cent or more. In 25 cases, 1.3 to 2 times the area moved the energy by 0.02 eV on average (1%), and 0.19 at most. On ten metallic faces two more held layers moved CO's and O's energies by 0.06 eV on average (2%), and by 0.13 at most.", "notes": ["The full, ordered layer is an idealised ending."], "adsorption_energy_eV": {"r²SCAN+rVV10": -0.58, "rev-vdW-DF2": -0.53, "vdW-DF2": -0.44}, "agreement": "The 3 functionals agree on the sign. They span 0.14 eV, or 24% of r²SCAN+rVV10's value.", "log10_of_the_desorption_rate_per_s": {"about": "Only an estimate, which takes the binding energy for the barrier. Its prefactor of 1e15 per second is assumed, and could be off by two or three powers of ten. Each 0.1 eV of error in the energy is about another, and r²SCAN+rVV10 mostly binds too strongly, so the true rate is probably higher, and may lie outside the range. A reaction may come first.", "150 °C": {"r²SCAN+rVV10": 8, "range_over_the_functionals": [8, 10]}, "300 °C": {"r²SCAN+rVV10": 10, "range_over_the_functionals": [10, 11]}}, "in_r²SCAN+rVV10": {"geometry": {"about": "A bond here is a distance within 0.4 Å of the sum of two covalent radii, or 0.3 Å with H.", "binding": "No atom of it is within bonding distance of the surface. It donates 1 hydrogen bond and accepts 1 hydrogen bond.", "hydrogen_bonds_ang": [{"adsorbate Cl–H···O": 1.42}, {"surface O–H···Cl": 2.31}], "height_of_its_lowest_Cl_over_the_outermost_O_ang": 2.59, "its_most_changed_bonds_free_and_adsorbed_ang": {"Cl–H": [[1.278, 1.399]]}, "largest_move_in_the_slab_but_for_H_ang": {"Ti": 0.05}, "shortest_distance_to_its_periodic_images_ang": 9.88}, "parts_of_the_energy_eV": {"straining_the_slab": 0.08, "straining_the_adsorbate": 0.19, "joining_the_two_in_those_shapes": -0.85}, "rVV10's_term_within_the_whole_eV": -0.13, "bader_charges_e": {"net_on_the_adsorbate's_atoms": -0.07, "at_its_closest_bonds_before_and_after": {"adsorbate H": [0.29, 0.47], "surface O (which had bonds to 3 Ti)": [-1.23, -1.27], "surface H (which had bonds to 1 O)": [0.61, 0.63], "adsorbate Cl": [-0.29, -0.54]}}, "dipole_of_the_free_adsorbate_debye": 1.12, "work_function_clean_and_covered_eV": [3.53, 4.51], "d_band_centre_of_the_clean_site_from_the_fermi_level_eV": {"Ti": 0.76}, "vibrations": {"about": "Harmonic and unscaled. The slab is fixed. Modes against the surface are rough, and those under 100 cm⁻¹ aren't listed.", "free_per_cm": [2974], "adsorbed_per_cm": [1472, 900, 826, 143], "change_of_zero_point_energy_on_adsorption_eV": 0.03}, "other_relaxed_structures": [{"binding": "No atom of it is within bonding distance of the surface. It accepts 1 hydrogen bond.", "energy_from_the_same_zero_eV": -0.22}, {"binding": "It is split into Cl (with no bond to the surface) and H (bonded to the surface's O). Within the adsorbate 1 Cl–H bond opened. Within the slab 1 O–H bond opened and 1 O–H bond formed.", "energy_from_the_same_zero_eV": -0.48}], "structure": {"about": "In Å, from the slab's nearest atom, with z along the outward normal.", "cell_ang": [[10.347, 0.0, 0.0], [-5.174, 8.961, 0.0], [0.0, 0.0, 27.0]], "adsorbate": ["Cl -0.94 0.54 2.59", "H -0.39 0.23 1.35"], "nearest_atoms_of_the_slab": ["O 0.00 0.00 0.00", "H -2.42 1.39 1.03", "Ti -1.71 -0.07 -1.09", "O -2.57 1.48 0.07", "Ti 0.80 1.50 -1.08", "O 0.00 2.98 -0.04", "O -2.58 -1.50 -0.05", "Ti 0.91 -1.44 -1.06", "H 2.56 1.49 1.04", "H -0.01 -2.98 1.04", "O 2.59 1.49 0.08", "O 0.00 -2.99 0.08", "O 2.59 -1.50 -0.04", "N -0.87 1.49 -2.24"]}}, "as_the_other_functionals_relaxed_it": {"rev-vdW-DF2": {"lattice_longer_by_percent": 0.1, "distance_from_its_H_to_Ti_ang": 2.85}, "vdW-DF2": {"lattice_longer_by_percent": 2.5, "distance_from_its_H_to_Ti_ang": 3.08}}, "orbital_levels_from_the_vacuum_eV": {"about": "An empty level within 1.2 eV of the vacuum is left out.", "r²SCAN+rVV10": {"free_adsorbate": {"highest_filled": -8.34}}}, "runs_below": "They are those on the slab with its adsorbate, and any that ran out of memory. The references' had like inputs, and are left out with their warnings. The first steps were stopped after six on purpose, which the DFT code can call a failure.", "run_times": ["relaxations with a learned potential, and not DFT (114 atoms): 21 s on one shared H100.", "search for poses with the learned potential PET-MAD-S 1.6.0 and D3 (114 atoms): 1,022 s on 16 vCPUs (AMD EPYC).", "r²SCAN+rVV10 first steps from several poses in the DFT code, 3 runs (114 atoms): 499 to 1,273 s each on 8 vCPUs (AMD EPYC).", "r²SCAN+rVV10 relaxation (114 atoms): 317 s on 8 vCPUs (AMD EPYC).", "r²SCAN+rVV10 forces at displaced structures, for vibrations, in the DFT code (114 atoms): 877 s on 8 vCPUs (AMD EPYC).", "r²SCAN+rVV10 single point, 3 runs (114 atoms): 506 to 674 s each on 8 vCPUs (AMD EPYC, Intel Xeon).", "rev-vdW-DF2 relaxation (114 atoms): 188 s on 8 vCPUs (AMD EPYC).", "rev-vdW-DF2 single point (114 atoms): 127 s on 8 vCPUs (AMD EPYC).", "vdW-DF2 relaxation (114 atoms): 331 s on 8 vCPUs (AMD EPYC).", "vdW-DF2 single point (114 atoms): 156 s on 8 vCPUs (AMD EPYC)."]}